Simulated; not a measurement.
{"property": "binding energies and charge levels of a defect pair", "host": "diamond", "formula": "C", "space_group": "Fd-3m", "defect": "B on a site of C next to N on a site of C", "symbol": "B_C–N_C", "method": "The defects' values and the gaps are calculated by DFT, and not measured. The main ones are the hybrid HSE06's, with r²SCAN's beside them where those were obtained. The program is the DFT code, a plane-wave PAW code, at 420 eV, with one mean-value k-point in each supercell. In every functional the cell is held at r²SCAN's lattice, and the host's sites and the distances between them are r²SCAN's. At each charge r²SCAN relaxed many starts in the small cell (sites, bonds made or broken, spins and random moves), and the best of those in the main cell. HSE06 then relaxed the best few at the charges that might be stable, with further starts where a carrier might settle on one atom. In the main cell the lowest states' energies add r²SCAN's change from that k-point to a 2×2×2 mesh. Charged cells have Kumagai and Oba's correction (Phys. Rev. B 89, 195205), by our own code, with the static permittivity. Band edges are the perfect crystal's in the same functional, a hybrid's from a coarse mesh plus r²SCAN's change to a fine one, and they aren't shifted to the measured gap. As a check of the size, r²SCAN's lowest structures were relaxed again in the large cell. There is no spin–orbit coupling, dispersion term or vibrational energy. Each run's spin is collinear and fixed. Open shells with no net spin were tried only on dangling bonds in a covalent crystal, or where some moments had turned over by themselves. Holes on separate anions were mostly tried only with parallel spins, so their net spin is undecided.", "known_error": "Against 60 measured levels of pairs, most of them in Si and none a deep one in an oxide, this method's HSE06 missed by 0.09 eV on average and by at most 0.42, so close levels or spins may be in the wrong order, and 14 of the 60 came out metastable or at or beyond a band's edge. Against 18 measured binding energies HSE06 missed by 0.21 eV on average and by at most 0.74, nearly always binding too strongly. Other functionals' values weren't checked against measurements. Levels in wide-gap oxides and nitrides are probably less sure, since they move with the share of exact exchange. The large cell moved about 95% of r²SCAN's levels and bindings by 0.09 eV or less, though it tends to move a layered host's further. Searching 61 defects again, with three times the random moves, found a lower state in HSE06 for 5 of them, by 0.2 to 0.5 eV, and at 7 of 183 stable charges.", "definitions": "The two parts are nearest neighbours of their kinds of site, and an interstitial lies beside its partner or on an atom beside it. A binding energy is the separate parts' energy less the pair's, so it's positive where they attract. At a fixed charge the parts share it in the cheapest way that their counted states allow, which may leave a hole (h⁺) or an electron (e⁻) to the crystal. At a given Fermi level each has its own stable charge, and electrons come and go at that level. A neutral defect is the lowest of its neutral state and its charged ones with their carriers given to the crystal, at the band's edge or self-trapped. Each charge has the lowest sites, shape and spin that were found for it, so a level may join states on unlike sites. Levels are thermodynamic. Stable charges, structures and unlabelled values are HSE06's. A level at or just beyond an edge is of a localised state, and may lie inside the real gap, above all where HSE06's is too narrow. Another functional's values are for the same charges, from its own valence band, and may lie outside its own gap. They're left out where no such state was obtained in it, or its lowest isn't counted. A state isn't counted if a carrier has over 30% of its weight spread on the far half of the atoms, so shallow, hydrogen-like levels are missing, and such a donor or acceptor shows as charged across the gap. Nor is one in which the host breaks down at an extreme charge, by joining its anions with more holes than the parts bring or by further atoms leaving their sites, though most that have a milder charge's shape do count, as do most pairs with v_O at +2. Such states weren't searched in full. A state's energy is its cell's less the perfect cell's, with its electrons exchanged at the valence band's top and no reservoir for its atoms. Its nearest atoms are in Å from its middle. An atom's moment is the spin in its share of the cell, which can be a neighbour's dangling bond's. A small v is a vacancy.", "notes_with_values_in_HSE06_unless_they_name_another_method": ["Some of these results are doubtful; see the notes after them."], "band_gap_eV": {"HSE06": 5.3, "r2SCAN": 4.36}, "binding_energies": {"at_fixed_charge": [{"reaction": "B_C(-1) + N_C(+1) → B_C–N_C(0)", "binding_eV": {"HSE06": 2.25, "r2SCAN": 2.2, "r2SCAN_in_the_large_cell": 2.21}}, {"reaction": "B_C(-1) + N_C(0) → B_C–N_C(-1)", "binding_eV": {"HSE06": 0.9, "r2SCAN": 0.92, "r2SCAN_in_the_large_cell": 0.92}}], "by_fermi_level_in_HSE06": [{"fermi_level": "the valence band's top", "reaction": "B_C(-1) + N_C(+1) → B_C–N_C(0)", "binding_eV": {"HSE06": 2.25}}, {"fermi_level": "mid-gap", "reaction": "B_C(-1) + N_C(+1) → B_C–N_C(0)", "binding_eV": {"HSE06": 2.25}}, {"fermi_level": "the conduction band's bottom", "reaction": "B_C(-1) + N_C(-1) → B_C–N_C(-1) + e⁻", "binding_eV": {"HSE06": 0.19}}], "between_neutral_defects_in_HSE06": {"binding_eV": {"HSE06": 5.68}, "with_their_carriers_in_the_crystal": ["B_C(-1)"]}, "further_apart_in_r2SCAN": {"charge": 0, "about": "Some pairings beyond nearest neighbours, on the nearest pair's kinds of site, each relaxed once at its spin, with no search. A negative energy means that it's bound more strongly.", "pairings": [{"sites_apart_Å": 2.52, "energy_above_the_nearest_pair_eV": {"r2SCAN": 1.24}}, {"sites_apart_Å": 2.95, "energy_above_the_nearest_pair_eV": {"r2SCAN": 1.39}}, {"sites_apart_Å": 3.56, "energy_above_the_nearest_pair_eV": {"r2SCAN": 1.51}}]}}, "stable_charges_in_HSE06": [0, -1], "charge_transition_levels": [{"transition": "(0/-1)", "above_valence_band_eV": {"HSE06": 4.79, "r2SCAN": 4.09, "r2SCAN_in_the_large_cell": 4.08}, "below_conduction_band_in_HSE06_eV": 0.52}], "parts_alone": {"B_C": {"stable_charges_in_HSE06": [-1], "charge_transition_levels": []}, "N_C": {"stable_charges_in_HSE06": [1, 0, -1], "charge_transition_levels": [{"transition": "(+1/0)", "above_valence_band_eV": {"HSE06": 3.44, "r2SCAN": 2.8, "r2SCAN_in_the_large_cell": 2.79}, "below_conduction_band_in_HSE06_eV": 1.87}, {"transition": "(0/-1)", "above_valence_band_eV": {"HSE06": 4.59, "r2SCAN": 4.04, "r2SCAN_in_the_large_cell": 4.01}, "below_conduction_band_in_HSE06_eV": 0.71}]}}, "states": [{"method": "HSE06, with r²SCAN's change to the finer mesh in its energy", "charge": 0, "stable_for_fermi_levels_eV": [0.0, 4.79], "net_spin_μB": 0, "structure": "One B lies on a 4-fold site of C, with 3 C at 1.58 Å and 1 N at 1.60 Å. One N lies on a 4-fold site of C, with 3 C at 1.53 Å and 1 B at 1.60 Å. Those two atoms are 1.60 Å apart.", "energy_eV": {"HSE06": -37.671}, "of_which_Kumagai_Oba_correction_eV": 0, "nearest_atoms": ["B 0.46 -0.46 0.46", "N -0.46 0.46 -0.46", "C 0.45 1.33 -1.33", "C -1.33 -0.45 -1.33", "C -1.33 1.33 0.45", "C -0.46 -1.37 1.36", "C 1.37 0.46 1.36", "C 1.37 -1.37 -0.46"]}, {"method": "HSE06, with r²SCAN's change to the finer mesh in its energy", "charge": -1, "stable_for_fermi_levels_eV": [4.79, 5.3], "net_spin_μB": 1, "structure": "One N lies on a 4-fold site of C, with 2 C at 1.45 Å and 1 B at 1.52 Å. One B lies on a 4-fold site of C, with 1 N at 1.52 Å and 3 C at 1.57 to 1.59 Å. Those two atoms are 1.52 Å apart. Its largest moments, in μB, are 0.53 on C and 0.22 on N.", "energy_eV": {"HSE06": -32.885}, "of_which_Kumagai_Oba_correction_eV": 0.315, "nearest_atoms": ["N 0.40 -0.40 -0.51", "B -0.40 0.40 0.51", "C -0.40 -1.35 -1.26", "C 1.35 0.40 -1.26", "C -1.32 1.32 -0.37", "C -1.29 -0.53 1.45", "C 0.53 1.29 1.45", "C 1.53 -1.53 0.70"]}, {"method": "HSE06, with r²SCAN's change to the finer mesh in its energy", "charge": -2, "stable_for_fermi_levels_eV": null, "net_spin_μB": 0, "structure": "One N lies 0.34 Å from a 4-fold site of C, with 2 C at 1.41 Å and 1 B at 1.50 Å. One B lies on a 4-fold site of C, with 1 N at 1.50 Å and 3 C at 1.58 to 1.59 Å. Those two atoms are 1.50 Å apart.", "energy_eV": {"HSE06": -27.356}, "of_which_Kumagai_Oba_correction_eV": 1.228}], "search": {"charges_tried": [-4, -3, -2, -1, 0, 1, 2], "r2SCAN_relaxations_in_the_small_cell": 261, "r2SCAN_relaxations_in_the_main_cell": 17, "HSE06_relaxations": 7}, "host_crystal": {"lattice": "relaxed in r²SCAN", "primitive_cell_Å": ["0.0000 1.7800 -1.7800", "-1.7800 -1.7800 0.0000", "0.0000 1.7800 1.7800"], "atoms_Å": ["C -1.3350 0.4450 -1.3350", "C -0.4450 1.3350 1.3350"], "static_permittivity_in_r2SCAN_xx_yy_zz": [5.8, 5.8, 5.8], "supercells": {"small": {"atoms": 96, "nearest_image_Å": 8.7}, "main": {"atoms": 216, "nearest_image_Å": 10.7, "matrix": [[-3, 0, 3], [-3, 0, -3], [-3, -6, -3]], "k_point": [0.23, -0.23, -0.25]}, "large": {"atoms": 512, "nearest_image_Å": 14.2}}}, "notes_on_the_results": {"notes_with_values_in_HSE06_unless_they_name_another_method": ["B_C(0) has a state whose carrier is too diffuse for this cell (32% of it is on the far half of the atoms), which isn't counted. As the cell gives it, it would be stable by up to 0.30 eV, so a level near that band may be missing."]}, "run_times": ["search of many r²SCAN relaxations, four at a time, in the small cell, 11 runs (96 atoms): 283 to 575 s each on 16 vCPUs (AMD EPYC).", "r²SCAN relaxation, in the main cell, 21 runs: 29 to 216 s each on 8 vCPUs (AMD EPYC, Intel Xeon).", "HSE06 band edges, in the primitive cell (2 atoms): 8 s on 32 vCPUs (AMD EPYC).", "r²SCAN band edges, in the primitive cell, 2 runs (2 atoms): 6 to 27 s each on 32 vCPUs (AMD EPYC).", "HSE06 relaxation, in the main cell, 8 runs: 4 to 11 s each on one H100.", "r²SCAN single point, in the main cell on 2×2×2 k-points, 11 runs: 31 to 115 s each on 16 vCPUs (AMD EPYC).", "r²SCAN single point, in the main cell, 3 runs: 21 to 38 s each on 8 vCPUs (AMD EPYC).", "r²SCAN relaxation, in the large cell: 44 s on 32 vCPUs (AMD EPYC).", "r²SCAN relaxation, in the large cell, 3 runs: 5 to 8 s each on one H100."]}